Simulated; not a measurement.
{"formula": "La4GaSbO", "space_group": "Cmcm", "property": "magnetic ground state among collinear orders", "method": {"name": "r²SCAN+rVV10", "program": "dft", "known_error": "On metals with no moment on V to Ni or in an f shell in our tests, it told rightly whether a magnet has a net moment or is an antiferromagnet in 4 of 7, gave moments to 7 of 18 that have no magnetic order, and made weak magnets' moments several times too large. Its competing phases and elements may have used any of our builds. Put on one zero, their energies agreed within 0.13 meV per atom in nine of ten, but about one magnetic run in fifty ended in another state."}, "notes": ["The moments are spins alone, and a site's is that within a sphere whose radius is about 0.4 of its atom's shortest bond.", "A label such as La1 counts that element's sites, in the structure's order.", "The values with spin–orbit coupling rest on a further run, with no atom moved and the spins started along c. All the others leave it out.", "The polarisation is averaged over about 0.1 eV.", "r²SCAN+rVV10 can give a metal moments that are too large, or that the real one lacks, and can choose the wrong order."], "caution": "Some of these results are doubtful; see the notes after them.", "structure": {"cell": {"a": 6.701, "b": 17.756, "c": 6.661}, "sites": [["La", "4c", 0, 0.0589, 0.25], ["La", "4c", 0, 0.4242, 0.25], ["La", "8d", 0.25, 0.25, 0], ["Ga", "4c", 0, 0.8819, 0.25], ["Sb", "4c", 0, 0.6125, 0.25], ["O", "4c", 0, 0.2915, 0.25]], "relaxed_in": "r²SCAN+rVV10", "starting_structure": "a calculated one from the Alexandria database"}, "values": {"magnetic_order": "ferromagnetic", "kind_of_order_is_decided_in_this_method": false, "net_moment_μB_per_formula_unit": 1.48, "magnetisation_T": 0.087, "site_moments_μB": {"La1": 0.21, "La2": 0.06, "La3": 0.06, "Ga": -0.06}, "spin_polarisation_at_fermi_level_percent": 32, "with_spin_orbit": {"sizes_of_spin_moments_μB": {"La": {"from": 0.05, "to": 0.2}}, "net_spin_moment_μB_per_formula_unit": 1.35}, "without_it_on_the_same_k_points": {"sizes_of_spin_moments_μB": {"La": {"from": 0.05, "to": 0.2}}, "net_spin_moment_μB_per_formula_unit": 1.35}, "list_of_orders": [{"order": "parallel spins", "energy_meV_per_magnetic_atom": 0}, {"order": "spins opposed in none of the La1–La1 pairs at 6.70 Å and all at 8.27 Å", "energy_meV_per_magnetic_atom": 9.0}, {"order": "spins opposed in all of the La1–La1 pairs at 6.70 Å and half at 8.27 Å", "energy_meV_per_magnetic_atom": 54}, {"order": "no moments", "energy_meV_per_magnetic_atom": 85}]}, "ground_state": {"method": "r²SCAN+rVV10", "program": "dft", "energy_above_hull_meV_per_atom": 65}, "notes_on_the_results": {"notes": ["By their coarse meshes of k-points, the list's energies can be several meV off.", "The crystal's relaxation moved far from the starting structure.", "The magnetic order is undecided, since the lowest states are too close to rank with confidence. One of them has opposed spins and no net moment, and the values are for another.", "This is the lowest state found from ten collinear starts. The list's distances and energies, per magnetic atom, are from rougher runs with fewer k-points, on the structure relaxed from parallel spins. With the two compared states relaxed and with the full k-points, the best other state lies 2.8 meV per magnetic atom higher. Most of the moment lies outside the spheres of the atoms that count as magnetic, so these energies aren't couplings between those atoms' spins. The atoms that count as magnetic here are 1/4 of the La."]}}